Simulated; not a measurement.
{"formula": "NbWMo6", "space_group": "P4/mmm", "property": "electric field gradients and quadrupole couplings", "method": {"name": "r²SCAN", "program": "dft", "known_error": "In our tests on 74 crystals, 83 quadrupole couplings of various elements lay typically 10% from the measured ones, and within 25% four times in five, though small ones can be far off."}, "notes": ["The gradients are for atoms at rest. Vzz is the tensor's principal value of largest size. A coupling is the size of eQVzz/h, for the isotope's tabulated quadrupole moment Q (Stone, IAEA, INDC(NDS)-0833, 2021). A site's number counts its element's sites in the structure's order.", "Spin–orbit coupling is left out, which can move the gradients at and beside W. In our tests it moved some heavy elements' by next to nothing, and Bi's in Bi₂Se₃ by over half.", "We haven't compared a gradient at W with measurement, so the known error doesn't cover it."], "caution": "Some of these results are doubtful; see the notes after them.", "structure": {"cell": {"a": 4.482, "c": 6.341}, "sites": [["Nb", "1a", 0, 0, 0], ["W", "1d", 0.5, 0.5, 0.5], ["Mo", "1b", 0, 0, 0.5], ["Mo", "1c", 0.5, 0.5, 0], ["Mo", "4i", 0, 0.5, 0.2522]], "relaxed_in": "r²SCAN", "starting_structure": "a calculated one from the Open Quantum Materials Database"}, "values": {"sites": {"Nb": {"Vzz_1e21_V_per_m2": 0.68, "asymmetry": 0.0, "Vzz_axis": "along c", "isotope": "93Nb", "quadrupole_coupling_size_MHz": 5.26, "highest_NQR_line_MHz": 0.876}, "W": {"Vzz_1e21_V_per_m2": -2.2, "asymmetry": 0.0}, "Mo1": {"Vzz_1e21_V_per_m2": -2.08, "asymmetry": 0.0, "isotope": "95Mo", "quadrupole_coupling_size_MHz": 1.11, "highest_NQR_line_MHz": 0.332}, "Mo2": {"Vzz_1e21_V_per_m2": 2.11, "asymmetry": 0.0, "isotope": "95Mo", "quadrupole_coupling_size_MHz": 1.12, "highest_NQR_line_MHz": 0.336}, "Mo3": {"Vzz_1e21_V_per_m2": -1.62, "asymmetry": 0.98, "isotope": "95Mo", "quadrupole_coupling_size_MHz": 0.863, "highest_NQR_line_MHz": 0.229}}}, "ground_state": {"method": "r²SCAN", "program": "dft", "energy_above_hull_meV_per_atom": 5, "magnetic_order": "none"}, "notes_on_the_results": {"notes": ["At Nb, a coarser mesh of k-points changes the gradient by 7%.", "By Löwdin's projections, Nb's d orbitals hold 4.28 electrons, and dxy + dx²−y² − (dxz + dyz)/2 − dz² is +0.01, with z along the axis of Vzz. These counts move charge from anions to cations, so they compare only between sites with like neighbours, and to about 0.03 electron. A positive imbalance makes Vzz more positive, but uneven p orbitals, which aren't counted, often outweigh it.", "At W, Mo1, Mo2 and Mo3, a coarser mesh of k-points may change the gradient by up to a quarter, or by 0.04 × 10²¹ V/m² where it is small.", "Where the asymmetry is near 1, Vzz's sign and axis say little."]}, "run_times": {"this_property": ["r²SCAN single point with electric field gradients (8 atoms, 2,916 k-points): 14 s on 16 vCPUs (AMD EPYC).", "r²SCAN single point with electric field gradients (8 atoms, 1,372 k-points): 25 s on 4 vCPUs (AMD EPYC).", "r²SCAN single point (8 atoms, 720 k-points): 20 s on 4 vCPUs (AMD EPYC).", "Together these used 6.7 vCPU-minutes."]}}